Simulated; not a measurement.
{"reaction": "Ga(SiH3)Cl2 → GaCl2 + SiH3", "what": "Loss of SiH3 from dichloro(silyl)gallium as a radical, in the gas", "ligands": {"SiH3": "silyl"}, "about": "Each species is calculated as one uncharged molecule in vacuum, in its lowest form found, whatever its form in a real solid, liquid or vapour. Molecules are chosen to fill series, and some have never been made.", "series": ["Loss of SiH3 from M(SiH3)Cl2 as a radical, in the gas", "Loss of X from GaCl2X as a radical, in the gas", "Loss of SiH3 from Ga(SiH3)Z2 as a radical, in the gas"], "method": {"program": "The DFT code, in Gaussian basis sets, with all electrons and scalar relativity (X2C).", "structures": "Shapes, conformers and spins were searched with the learned potential OrbMol-v2. The lowest few of each spin were then relaxed in PBE0-D3(BJ), which also gave the harmonic vibrations. That used x2c-TZVPPall on C and H, and the energies' basis on other atoms.", "energies": "Single points on those structures, each with a search for lower electronic states, in x2c-TZVPPall (quadruple zeta from K on) with added diffuse functions, and with no counterpoise correction. Open shells are unrestricted, and so is a singlet where that lowers it. Each species has the spin that is lowest in ωB97M-V, which is the main method. ωB97M(2) is a double hybrid.", "CCSD(T)": "On restricted Hartree–Fock orbitals, in x2c-TZVPPall, plus MP2's change on going to x2c-QZVPPall with added diffuse functions. Hf to Hg instead have cc-pwCVTZ-PP and cc-pwCVQZ-PP, with core potentials. The valence is correlated, with any shells just under it, and the rest is frozen. It isn't extrapolated to a complete basis.", "thermal_terms": "An ideal gas at 1 bar, of rigid rotors with PBE0-D3(BJ)'s unscaled harmonic vibrations. The entropy of modes under about 100 cm⁻¹ is damped by Grimme's formula. Only one conformer counts, so entropies and free energies of floppy molecules are rough. All the methods share these terms, and the spin–orbit shift.", "charges_and_bond_orders": "Intrinsic charges and spin populations come from the DFT code's own form of intrinsic atomic orbitals, and bond orders are Wiberg–Mayer indices in similar orbitals.", "spin_orbit_coupling": "Only degenerate radicals' first-order lowering is counted, from their PBE0 orbitals, or for a free atom from the DFT code's built-in PBE atom."}, "check_against_measurements": "This reaction counts as unchecked, as the check had too few cases like it. On 36 measured main-group bond enthalpies (nearly all to H, halogens or alkyls, and none of them to Ga or In), ωB97M-V is off by a mean of 10 kJ/mol (3.1%), and passes the marks that were set beforehand.", "check_of_the_search": "Of 139 random reactions that were searched again, with 2.5 times the effort and other random starts, 0 of 263 species and 2 of 32 saddles came out over 4 kJ/mol lower. The largest fall in a barrier was 41 kJ/mol (13%). The reaction enthalpies moved by a mean of 0.1 kJ/mol (0.04%). That leaves out 1 whose repeat hadn't ended.", "products_less_reactants": {"enthalpy_at_298_K_kJ_per_mol": {"ωB97M-V": 287.9, "PBE0-D3(BJ)": 278.0, "r²SCAN-D4": 268.2, "ωB97M(2)": 290.4, "CCSD(T)": 291.0}, "agreement": "The 5 values agree on its sign. They span 23 kJ/mol, or 8% of ωB97M-V's.", "its_parts_kJ_per_mol": {"ωB97M-V electronic energy": 296.5, "spin–orbit shift": 0.0, "PBE0-D3(BJ) zero-point energy": -10.3, "heating to 298 K": 1.7}, "PBE0-D3(BJ)_entropy_at_298_K_J_per_mol_K": 153, "ωB97M-V_Gibbs_energy_at_1_bar_kJ_per_mol": {"298 K": 242, "500 K": 210, "700 K": 178}, "D3(BJ)_dispersion's_part_of_PBE0's_value_kJ_per_mol": 6.5}, "the_broken_bond_in_PBE0-D3(BJ)": {"ligand": "SiH3", "distances_Å": {"Ga–Si": 2.382}, "bond_order": 0.93, "relaxed_force_constant_N_per_m": 146, "ligand's_intrinsic_charge_e": 0.01, "ligand's_Bader_charge_e": 0.12, "electronic_energy_to_part_the_unrelaxed_fragments_kJ_per_mol": 288, "their_relaxation_afterwards_kJ_per_mol": {"the rest": -2, "the ligand": 0}}, "ceilings_on_the_rate": {"method": "A rough ceiling, as no path was searched: the equilibrium constant, times the rate at which the two products would rejoin if every collision of hard spheres 5 Å across did so, and at most kT/h. A barrier to rejoining, a change of spin or the need to line up makes the real rate lower, perhaps by powers of ten. It's the forward rate alone, in the high-pressure limit, so a small molecule at a reactor's pressure can be far slower, and a surface far faster. The rates aren't checked against measurements, and an error of 10 kJ/mol changes one 8-fold at 300 °C. The methods share their entropies, whose error can be tenfold too, and isn't in the spread.", "200 °C": {"log10_of_the_rate_per_s": {"ωB97M-V": -13.8, "PBE0-D3(BJ)": -12.7, "r²SCAN-D4": -11.6, "ωB97M(2)": -14.1, "CCSD(T)": -14.1}, "spread_across_methods_in_powers_of_ten": 2.5, "in_ωB97M-V": {"set_by": "the products' parting", "ΔH_kJ_per_mol": 286, "log10_of_the_prefactor_of_exp(−ΔH/RT)_per_s": 17.8}}, "300 °C": {"log10_of_the_rate_per_s": {"ωB97M-V": -8.2, "PBE0-D3(BJ)": -7.3, "r²SCAN-D4": -6.4, "ωB97M(2)": -8.5, "CCSD(T)": -8.5}, "spread_across_methods_in_powers_of_ten": 2.1, "in_ωB97M-V": {"set_by": "the products' parting", "ΔH_kJ_per_mol": 285, "log10_of_the_prefactor_of_exp(−ΔH/RT)_per_s": 17.7}}, "400 °C": {"log10_of_the_rate_per_s": {"ωB97M-V": -4.4, "PBE0-D3(BJ)": -3.6, "r²SCAN-D4": -2.8, "ωB97M(2)": -4.5, "CCSD(T)": -4.6}, "spread_across_methods_in_powers_of_ten": 1.8, "in_ωB97M-V": {"set_by": "the products' parting", "ΔH_kJ_per_mol": 283, "log10_of_the_prefactor_of_exp(−ΔH/RT)_per_s": 17.6}}}, "species": [{"species": "Ga(SiH3)Cl2", "name": "dichloro(silyl)gallium", "formula": "H3Cl2GaSi", "spin": "singlet", "starts_relaxed": {"by the learned potential": 24, "by DFT, until clearly higher": 3}, "in_PBE0-D3(BJ)": {"bonds_to_the_centre": [{"ligand": "SiH3", "count": 1, "distances_Å": {"Ga–Si": 2.382}, "bond_order": 0.93, "relaxed_force_constant_N_per_m": 146, "ligand's_intrinsic_charge_e": 0.01}, {"ligand": "Cl", "count": 2, "distances_Å": {"Ga–Cl": 2.135}, "bond_order": 0.99, "relaxed_force_constant_N_per_m": 233, "ligand's_intrinsic_charge_e": -0.31}], "angles_degrees": {"Cl–Ga–Cl": [113], "Cl–Ga–Si": [123, 124]}, "centre's_charge_e": {"intrinsic": 0.61, "Bader": 1.05}, "dipole_moment_D": 2.86, "highest_filled_level_eV": -8.44, "orbital_gap_eV": 6.4, "zero_point_energy_kJ_per_mol": 71.1, "entropy_at_298_K_J_per_mol_K": 367, "strongest_harmonic_infrared_bands_[cm⁻¹,km/mol]": [[423, 157], [843, 270], [932, 73], [2240, 54], [2249, 56]], "atoms_Å": "Ga 0.000 0.000 0.000; Si 0.712 -1.635 1.578; H 1.670 -0.981 2.503; H 1.387 -2.736 0.848; H -0.459 -2.146 2.328; Cl -1.921 0.931 0.023; Cl 1.253 0.701 -1.582"}}, {"species": "GaCl2", "name": "gallium dichloride", "formula": "Cl2Ga", "spin": "doublet", "⟨S²⟩_in_ωB97M-V": 0.754, "starts_relaxed": {"by the learned potential": 8, "by DFT, until clearly higher": 3}, "in_PBE0-D3(BJ)": {"bonds_to_the_centre": [{"ligand": "Cl", "count": 2, "distances_Å": {"Ga–Cl": 2.154}, "bond_order": 1.04, "relaxed_force_constant_N_per_m": 208, "ligand's_intrinsic_charge_e": -0.29}], "angles_degrees": {"Cl–Ga–Cl": [119]}, "centre's_charge_e": {"intrinsic": 0.58, "Bader": 1.1}, "centre's_intrinsic_spin_population": 0.69, "dipole_moment_D": 1.74, "highest_filled_level_eV": -7.15, "orbital_gap_eV": 2.98, "zero_point_energy_kJ_per_mol": 5.3, "entropy_at_298_K_J_per_mol_K": 302, "strongest_harmonic_infrared_bands_[cm⁻¹,km/mol]": [[113, 4], [363, 22], [412, 102]], "atoms_Å": "Ga 0.000 0.000 0.000; Cl -2.016 -0.518 0.554; Cl 1.107 -1.304 -1.309"}}, {"species": "SiH3", "name": "silyl radical", "formula": "H3Si", "smiles": "[SiH3]", "spin": "doublet", "⟨S²⟩_in_ωB97M-V": 0.751}], "run_times": ["search over shapes, conformers and spins, with the learned potential OrbMol-v2, 3 runs (3 to 7 atoms): 11 to 16 s each on 4 vCPUs (AMD EPYC).", "PBE0-D3(BJ) relaxations and vibrations, in the DFT code, 3 runs (3 to 7 atoms): 9 to 216 s each on 4 vCPUs (AMD EPYC).", "single points in four functionals, with PBE0's charges and bond orders, in the DFT code, 3 runs (3 to 7 atoms): 11 to 63 s each on 4 vCPUs (AMD EPYC).", "CCSD(T) in a triple-zeta basis, and MP2 in a quadruple-zeta one, in the DFT code (7 atoms): 25 s on 8 vCPUs (AMD EPYC).", "CCSD(T) in a triple-zeta basis, and MP2 in a quadruple-zeta one, in the DFT code, 2 runs (3 to 4 atoms): 4 to 15 s each on 4 vCPUs (AMD EPYC).", "PBE0-D3(BJ) single points of the two unrelaxed fragments, in the DFT code (3 atoms): 6 s on 4 vCPUs (AMD EPYC)."]}